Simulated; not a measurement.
{"formula": "MnGa2S4", "space_group": "I-42m", "property": "electric field gradients and quadrupole couplings", "method": {"name": "r²SCAN", "program": "dft", "known_error": "In our tests on 74 crystals, none a known magnet or with a U, 83 quadrupole couplings lay typically 10% from the measured ones, but small ones can be far off, and in four salts with nearly degenerate d orbitals Fe's Mössbauer splittings were mostly 1.6 to 3 times too large."}, "notes": ["The gradients are for atoms at rest. Vzz is the tensor's principal value of largest size. A coupling is the size of eQVzz/h, for the isotope's tabulated quadrupole moment Q (Stone, IAEA, INDC(NDS)-0833, 2021).", "The gradients are those of the magnetic state, whose order, uneven filling of the orbitals or slight distortion can give a site a gradient or an asymmetry that the structure's symmetry forbids. Where it makes a site's atoms differ, the largest is given. An NQR line leaves out the hyperfine field of that order, which would split it.", "The remaining notes are on the crystal's structure and ground state.", "r²SCAN can choose the wrong magnetic order, or give one to a crystal that really has none."], "caution": "The crystal's structure or ground state is in some doubt; see the notes after the results.", "values": {"sites": {"Mn": {"Vzz_1e21_V_per_m2": -2.84, "asymmetry": 0.01, "isotope": "55Mn", "quadrupole_coupling_size_MHz": 22.7, "highest_NQR_line_MHz": 6.81}, "Ga": {"Vzz_1e21_V_per_m2": 0.47, "asymmetry": 0.07, "Vzz_axis": "along c", "isotope": "69Ga", "quadrupole_coupling_size_MHz": 1.94, "highest_NQR_line_MHz": 0.973}, "S": {"Vzz_1e21_V_per_m2": -10.8, "asymmetry": 0.61, "isotope": "33S", "quadrupole_coupling_size_MHz": 18.2, "highest_NQR_line_MHz": 9.65}}}, "structure": {"cell": {"a": 5.189, "c": 11.246}, "sites": [["Mn", "2a", 0, 0, 0], ["Ga", "4d", 0, 0.5, 0.25], ["S", "8i", 0.2371, 0.2371, 0.3722]], "relaxed_in": "r²SCAN", "starting_structure": "a calculated one from the Alexandria database"}, "ground_state": {"method": "r²SCAN", "program": "dft", "energy_above_hull_meV_per_atom": 11, "magnetic_order": "antiferromagnetic"}, "notes_on_the_results": {"notes": ["By Löwdin's projections, Ga's p orbital along the axis of Vzz holds 0.56 electrons, and the two across it 0.56 each on average. These counts move charge from anions to cations, so they compare only between sites with like neighbours, and to about 0.03 electron. In our tests an imbalance of under 0.2 electron followed the gradient poorly.", "The remaining notes are on the crystal's structure and ground state.", "The crystal lies 11 meV per atom above another structure of this formula, one from the Materials Project in space group I-4.", "Without a U, the gap in r²SCAN of a compound with moments on an open d shell can be several times too narrow."]}, "run_times": {"this_property": ["r²SCAN single point with electric field gradients (14 atoms, 128 k-points, spin-polarised): 19 s on 16 vCPUs (AMD EPYC).", "r²SCAN single point (14 atoms, 128 k-points, spin-polarised): 17 s on 16 vCPUs (AMD EPYC).", "Together these used 9.6 vCPU-minutes."]}}